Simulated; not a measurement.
{"formula": "Sc12Fe6Bi", "space_group": "Im-3", "property": "orbital make-up of the electronic states", "method": {"name": "r²SCAN, with Löwdin's projections of the states", "program": "our DFT code", "known_error": "In our tests on 61 crystals, our DFT code and VASP agreed within 0.05 eV on a centre and 1 point on a share nine times in ten, but another choice of orbitals often changes a share by 10 to 60% of itself, and typically moves a centre by 0.1 eV, or by 0.3 for an early metal's d and 0.7 for a metal's p."}, "notes": ["Our DFT code projects the states on free atoms' orbitals, made orthogonal by Löwdin's method, and our own script averages over energy, so counts and shares are approximate.", "A shell's centre is the mean energy of the middle 80% of its filled states, over all its element's atoms, and its marks are the means around their 10% and 90% points. Its count includes its share of the bonds, so a formally empty shell has one too.", "Energies are from the Fermi level, and states are counted down to −12 eV, or −17 for Sc 3d, Bi 6s and Bi 6p. A shell may have gaps between its marks, so its centre is a mean and needn't be a level. Weight in a distant band can pull a mark far out, and the centre too.", "Densities of states are of both spins, and are converged to about 5%, except beside narrow peaks and in dips. Those at the Fermi level are averaged over about 0.1 eV, so beside a steep edge they take in its tail.", "The rest of the states lies in shells that aren't named, such as most elements' outer s, or in no orbital, as between the atoms. Most metals' empty p shells aren't projected on, so their neighbours' counts and shares take in part of that weight.", "The d shell of Sc is wide enough to take in part of the neighbours' states, so its weight in the filled states and at the Fermi level can be too high.", "These states are calculated without spin–orbit coupling, which would split Bi 6p.", "The remaining notes are on the crystal's structure and ground state.", "r²SCAN puts the magnetic metals Cr, Fe and Co too low in energy beside many of their compounds, so one that has been made can seem unstable, most of all where that element is among its competing phases.", "r²SCAN can give a metal moments that are too large, or that the real one lacks, and can choose the wrong order."], "structure": {"cell": {"a": 9.131}, "sites": [["Sc", "24g", 0, 0.1986, 0.2959], ["Fe", "12e", 0.1159, 0, 0.5], ["Bi", "2a", 0, 0, 0]], "relaxed_in": "r²SCAN", "starting_structure": "a calculated one from the Alexandria database"}, "values": {"filled_shells": {"Sc 3d": {"electrons_per_atom": 1.9, "centre_eV": -1.46, "lower_mark_eV": -3.3, "upper_mark_eV": -0.3}, "Fe 3d": {"electrons_per_atom": 6.9, "centre_eV": -2.26, "lower_mark_eV": -3.7, "upper_mark_eV": -0.9}, "Bi 6s": {"electrons_per_atom": 1.7, "centre_eV": -11.73, "lower_mark_eV": -11.8, "upper_mark_eV": -10.0}, "Bi 6p": {"electrons_per_atom": 4.1, "centre_eV": -3.39, "lower_mark_eV": -4.5, "upper_mark_eV": -1.6}}, "states_at_the_fermi_level_per_eV_per_atom": 0.94, "mean_states_per_eV_per_atom_in_ranges_from_the_fermi_level": {"−1.5 to 0 eV": 0.95, "−0.3 to 0 eV": 0.73, "0 to 0.3 eV": 0.85, "0 to 1.5 eV": 1.18}, "shares_at_the_fermi_level_percent": {"Sc 3d": 57, "Fe 3d": 26, "Bi 6p": 1, "the rest": 17}, "states_at_the_fermi_level_per_eV_per_atom_of_its_element": {"Sc 3d": 0.85, "Fe 3d": 0.77, "Bi 6s": 0.01, "Bi 6p": 0.11}}, "ground_state": {"method": "r²SCAN", "program": "our DFT code", "energy_above_hull_meV_per_atom": 99, "magnetic_order": "ferromagnetic"}, "notes_on_the_results": {"notes": ["Within 1.5 eV of the Fermi level the density of states, per eV and atom and averaged over about 0.1 eV, is highest (2.11) at +1.10 eV. Within 1.5 eV of the Fermi level it is lowest (0.55) at −0.45 eV."]}, "run_times": {"this_property": ["Our DFT code, r²SCAN single point with density of states (19 atoms, 6×6×6 k-mesh, 10×10×10 k-mesh for the density of states, spin-polarised): 2.4 min on 16 vCPUs (Intel Xeon)."]}}